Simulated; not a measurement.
{"formula": "MgWO4", "space_group": "P2/c", "property": "the elastic constants, and the bulk, shear and Young's moduli", "method": {"name": "small strains, starting from the crystal as relaxed in AM05", "program": "VASP 6.6.1", "run_in": "AM05", "as_run": ["VASP strained the relaxed crystal, in AM05."], "in_general": "The cell is strained slightly along each independent direction, its atoms are relaxed, and the elastic constants are read from the stresses, in the ground state's own method and magnetic order. The moduli are Hill's means for a dense polycrystal at 0 K. They say how a perfect crystal gives at first, and nothing of when it yields or breaks. Our DFT code, VASP or ABINIT gives the forces and stresses, and our own scripts fit the constants to them. Outside our DFT code they also relax the atoms, and they correct VASP's stress for its cutoff."}, "notes": ["VASP strained the relaxed crystal, in AM05."], "structure": {"cell": {"a": 4.707, "b": 5.7, "c": 4.929, "beta": 90.64}, "sites": [["Mg", "2e", 0, 0.172, 0.25], ["W", "2f", 0.5, 0.6806, 0.25], ["O", "4g", 0.2427, 0.1242, 0.601], ["O", "4g", 0.2856, 0.3932, 0.0638]], "relaxed_in": "AM05", "starting_structure": "a measured one from the Crystallography Open Database"}, "values": {"bulk_modulus_in_GPa": 137, "shear_modulus_in_GPa": 62, "Young's_modulus_in_GPa": 162}, "notes_on_the_results": {"notes": ["Elastic constants in GPa (atoms relaxed under strains of about 1%, x along a and y in the plane of a and b): C₁₁ = 213, C₁₂ = 92.7, C₁₃ = 94.8, C₂₂ = 209, C₂₃ = 87.7, C₃₃ = 275, C₄₄ = 71.6, C₅₅ = 83.8, C₆₆ = 40.3, C₁₅ = 11.3, C₂₅ = −3.1, C₃₅ = 24.3, C₄₆ = −19.9.", "A polycrystal, by Hill's mean: bulk modulus 137 GPa, shear modulus 62.3 GPa, Young's modulus 162 GPa, Poisson's ratio 0.30."]}, "run_times": {"this_calculation": ["The learned potential PET-OMat, finite-difference Hessian to precondition DFT's relaxation, 9 runs (12 atoms): 8 to 13 s each on 4 vCPUs, summing to 92 s.", "VASP, AM05 relaxation in a fixed cell for the elastic constants, 9 runs (12 atoms, 150 k-points): from 2.6 min (3 steps) to 9.0 min (5 steps) on 16 vCPUs, summing to 49 min.", "Together these used 13 vCPU-hours."]}}